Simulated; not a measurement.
{"formula": "EuMg2Cu9", "space_group": "P6_3/mmc", "property": "altermagnetism and spin splitting", "method": {"name": "r²SCAN", "program": "dft", "known_error": "Its classing of a given order agreed with a second analysis for all 137 antiferromagnets in our tests, so it is as sure as the calculated order and structure."}, "notes": ["These values belong to the calculated collinear order, which may well not be the real one, and another order would have others.", "The remaining notes are on the crystal's structure and ground state.", "r²SCAN puts Eu's filled 4f levels too high, which narrows the gap of a compound of divalent Eu or closes it, and its volume can be 5% too small. It also binds trivalent Eu too weakly, by about 0.6 eV for each Eu atom beyond its usual error, in our test against measurement.", "r²SCAN can choose the wrong magnetic order in a metal."], "caution": "The crystal's structure or ground state is in some doubt; see the notes after the results.", "values": {"is_altermagnet": false, "largest_spin_moment_within_a_sphere_μB": 6.69}, "structure": {"cell": {"a": 5.018, "c": 15.992}, "sites": [["Eu", "2c", "1/3", "2/3", 0.25], ["Mg", "4f", "1/3", "2/3", 0.0315], ["Cu", "2a", 0, 0, 0], ["Cu", "2b", 0, 0, 0.25], ["Cu", "2d", "1/3", "2/3", 0.75], ["Cu", "12k", 0.168, 0.336, 0.6225]], "relaxed_in": "r²SCAN", "starting_structure": "a calculated one from the Materials Project"}, "ground_state": {"method": "r²SCAN", "program": "dft", "energy_above_hull_meV_per_atom": 0, "magnetic_order": "antiferromagnetic", "kind_of_order_is_decided_in_this_method": false}, "notes_on_the_results": {"notes": ["In the calculated order, spins are parallel out to 5.02 Å, and opposed in all of the Eu–Eu pairs at 8.50 Å and in none at 8.69 Å. The real crystal's pattern can be another.", "It isn't an altermagnet, since an inversion takes one spin's atoms to the other's, which makes the two spins' bands the same at every k-point. None of the orders that were searched is one.", "The remaining notes are on the crystal's structure and ground state.", "The magnetic order is undecided, since the lowest states are too close to rank with confidence."]}}